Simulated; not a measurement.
{"formula": "Zr3Ni4Sb2As2", "space_group": "I-42m", "property": "Seebeck coefficient against doping and temperature", "of": {"carriers": "electrons"}, "method": {"name": "Boltzmann equation at a constant relaxation time, on r²SCAN's bands with spin–orbit coupling", "program": "The DFT code and BoltzTraP2 26.3.1", "known_error": "In our tests on 18 doped crystals with gaps under 1 eV in r²SCAN, it missed 76 measured coefficients by 24 μV/K in the median, and nine in ten by under 100."}, "notes": ["BoltzTraP2 interpolated the bands from 161 k-points that symmetry leaves distinct, and misses further points near the edges by about 3 meV.", "The undoped values hang on the gap, and the coefficient above all on the assumption that electrons and holes have the same relaxation time. At 300 K they hold only for a perfect crystal, since a real one's defects can outnumber so few carriers. At 300 K the coefficient can be tens of μV/K off, since the sums count no state over 18 kT from the Fermi level.", "Each mass is that of one parabolic band with as many electrons and the same conductivity or Seebeck coefficient. Those are of the electrons alone, and count the undoped crystal's own among them.", "The values without an axis are for grains of all orientations side by side.", "While one sign of carrier conducts, the coefficient depends on how the relaxation time changes with energy, and not on its length. The second set of values has scattering in proportion to the density of states, which in doped crystals missed measurements by more, nearly always falling short, and sometimes had the wrong sign.", "Doping only moves the Fermi level in the static crystal's bands, which is crude at 10²¹ per cm³. Phonon drag and polarons are left out, and whether the crystal can be so doped or so heated isn't calculated."], "caution": "Some of these results are doubtful; see the notes after them.", "values": {"net_doping_per_cm3": [1e+18, 1e+19, 1e+20, 1e+21], "seebeck_coefficient_microvolt_per_K": {"300 K": [-436, -249, -137, -63], "600 K": [-516, -417, -248, -113], "900 K": [-208, -366, -314, -151]}, "seebeck_coefficient_with_scattering_by_density_of_states_microvolt_per_K": {"300 K": [-353, -163, -21, -40], "600 K": [-446, -278, -112, -61], "900 K": [-294, -312, -185, -82]}, "seebeck_coefficient_by_axis_microvolt_per_K": {"a": {"300 K": [-422, -234, -116, -62], "600 K": [-497, -395, -231, -113], "900 K": [-188, -350, -305, -154]}, "c": {"300 K": [-512, -328, -193, -63], "600 K": [-562, -473, -284, -112], "900 K": [-248, -397, -330, -146]}}, "conductivity_over_relaxation_time_1e18_per_ohm_m_s": {"300 K": [0.05, 0.48, 3.7, 33], "600 K": [0.046, 0.38, 3.5, 32], "900 K": [0.33, 0.5, 3.4, 31]}, "conductivity_over_relaxation_time_by_axis_1e18_per_ohm_m_s": {"a": {"300 K": [0.064, 0.6, 4.1, 30], "600 K": [0.049, 0.4, 3.5, 29], "900 K": [0.33, 0.49, 3.2, 29]}, "c": {"300 K": [0.023, 0.24, 3.1, 40], "600 K": [0.039, 0.33, 3.5, 38], "900 K": [0.33, 0.51, 3.6, 36]}}, "undoped_seebeck_coefficient_microvolt_per_K": {"300 K": -372, "600 K": -168, "900 K": -178}, "undoped_seebeck_coefficient_with_scattering_by_density_of_states_microvolt_per_K": {"300 K": -899, "600 K": -422, "900 K": -286}, "undoped_seebeck_coefficient_by_axis_microvolt_per_K": {"a": {"300 K": -473, "600 K": -167, "900 K": -157}, "c": {"300 K": 36, "600 K": -171, "900 K": -219}}, "undoped_conductivity_over_relaxation_time_1e18_per_ohm_m_s": {"300 K": 2.2e-05, "600 K": 0.023, "900 K": 0.32}, "undoped_conductivity_over_relaxation_time_by_axis_1e18_per_ohm_m_s": {"a": {"300 K": 2.6e-05, "600 K": 0.024, "900 K": 0.32}, "c": {"300 K": 1.3e-05, "600 K": 0.02, "900 K": 0.32}}, "undoped_carriers_of_each_sign_per_cm3": {"300 K": 300000000000000.0, "600 K": 3.8e+17, "900 K": 6.4e+18}, "fermi_level_above_the_conduction_band_bottom_eV": {"300 K": [-0.06, 0.0, 0.09, 0.26], "600 K": [-0.2, -0.09, 0.05, 0.24], "900 K": [-0.24, -0.19, -0.02, 0.22]}, "conductivity_mass_in_electron_masses": {"300 K": [0.56, 0.59, 0.75, 0.85], "600 K": [0.74, 0.75, 0.8, 0.87], "900 K": [0.83, 0.83, 0.85, 0.91]}, "seebeck_mass_in_electron_masses": {"300 K": [0.64, 0.67, 1.2, 2.1], "600 K": [1.3, 1.3, 1.6, 2.1], "900 K": [1.7, 1.7, 1.8, 2.0]}, "highest_power_factor_over_relaxation_time_1e10_W_per_m_K2_s": {"300 K": 14, "600 K": 41, "900 K": 71}, "doping_at_that_power_factor_per_cm3": {"300 K": 6e+20, "600 K": 9e+20, "900 K": 1e+21}, "seebeck_coefficient_at_that_power_factor_microvolt_per_K": {"300 K": -82, "600 K": -119, "900 K": -151}, "with_a_coefficient_of_at_least_100_microvolt_per_K": {"highest_power_factor_over_relaxation_time_1e10_W_per_m_K2_s": {"300 K": 13}, "doping_at_that_power_factor_per_cm3": {"300 K": 4e+20}, "seebeck_coefficient_at_that_power_factor_microvolt_per_K": {"300 K": -101}}, "gap_of_these_bands_eV": 0.59}, "structure": {"cell": {"a": 5.995, "c": 11.486}, "sites": [["Zr", "2a", 0, 0, 0], ["Zr", "4d", 0, 0.5, 0.25], ["Ni", "8i", 0.2433, 0.2433, 0.1225], ["Sb", "4e", 0, 0, 0.2653], ["As", "4c", 0, 0.5, 0]], "relaxed_in": "r²SCAN", "starting_structure": "a calculated one from the Open Quantum Materials Database"}, "ground_state": {"method": "r²SCAN", "program": "dft", "energy_above_hull_meV_per_atom": 70, "magnetic_order": "none"}, "notes_on_the_results": {"notes": ["The undoped crystal's own electrons and holes change the coefficient by 10 μV/K or more up to 10¹⁸ per cm³ at 600 K and up to 10¹⁹ at 900 K, and the second set's often at heavier doping and lower temperature too. Those values hang on the gap, and on giving electrons and holes the same relaxation time. r²SCAN usually makes a gap too narrow. HSE06 gives these bands a gap of 0.75 eV.", "The bands have a gap of 0.59 eV, against a gap of 0.60 eV without spin–orbit coupling.", "Within 0.3 eV of their bottom, the conduction bands have minima at the zone-boundary point k = (0, 0, 1) (one valley), at the zone-boundary point k = (0, 0, 1) (one valley, 0.12 eV higher) and at the zone-boundary point k = (0, 0, 1) (one valley, 0.16 eV higher). Here k is in the reciprocal axes of the conventional cell. Valleys with a barrier of under 15 meV between them count as one.", "The highest power factor is sought among the dopings of 10¹⁷ to 10²¹ per cm³ that give the coefficient the carriers' own sign, and leave the Fermi level within 0.5 eV of the gap. At 900 K it is still rising at one of those limits. At 300 K its coefficient is under 100 μV/K in size, so the carriers' own conduction of heat would leave a poor thermoelectric.", "The remaining notes are on the crystal's structure and ground state.", "Without spin–orbit coupling, a narrow gap in r²SCAN of a compound of Sb, Te, Hg or Tl can be too wide as well as too narrow."]}, "run_times": {"this_property": ["r²SCAN+SOC single point with band energies, 3 runs (11 atoms, 5×5×5 k-mesh): from 32 s (bands at 27 k-points) to 77 s (bands at 81 k-points) on 16 vCPUs (Intel Xeon), summing to 2.9 min.", "BoltzTraP2, band interpolation and Boltzmann transport (11 atoms, 26 bands, 161 irreducible k-points): 7 s on 4 vCPUs (AMD EPYC).", "BoltzTraP2, band interpolation and search for valleys (11 atoms, 26 bands, 161 irreducible k-points): 3 s on 4 vCPUs (AMD EPYC).", "Together these used 46 vCPU-minutes."]}}